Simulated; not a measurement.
{"what": "The passage of one In atom through monolayer 1H-MoS₂ with a 21.8° tilt boundary of pentagons and heptagons, with S–S bonds.", "series": ["Metals through monolayer 1H-MoS₂ with a 21.8° tilt boundary of pentagons and heptagons, with S–S bonds (the metal changes)", "In through openings in monolayer 1H-MoS₂ (the opening changes)"], "method": "Plane-wave PAW DFT in our DFT code, with a smooth cutoff about 450 eV, Gaussian smearing of 0.01 eV, a dipole correction and a search for lower electronic states at each minimum and top. Structures, and every value that names no other method, are from r²SCAN+rVV10 on Γ alone, at its own lattice constant. The values of HSE06+rVV10, rev-vdW-DF2, RPBE are single points at those structures, and not their own minima or saddles. HSE06's rVV10 has our DFT code's own fitted damping. RPBE has no dispersion. Each value under energies includes the change that r²SCAN+rVV10 gave on a Γ-centred 3×3 k-mesh. The periodic cell is neutral, with one guest, and the sheet free-standing, with no substrate, metal film or field. Energies are static, with no zero-point or thermal terms, and with collinear spin and no spin–orbit coupling.", "search": "The learned potential PET-MAD-S 1.6 proposed the structures: it dropped the atom on up to ten spots of each face (or of one, where they're alike) and put it at 16 random places in the sheet, all within 2.6 Å of the defect's middle, and relaxed 4 ways through, of which 1 had its minima relaxed in DFT. The minima and tops given here were then relaxed in r²SCAN+rVV10, with every atom free and the cell fixed, the tops by a climbing elastic band. The atom was also dropped into the widest channel in r²SCAN+rVV10 itself. The path is the lowest over all those hops, which may be joined through copies by symmetry. Hops that looked far lower than the highest weren't climbed. No path was tried on which the atom stays behind in place of one of the sheet's, so a lower route may exist. The landings and the path were chosen on the coarser k-mesh. In choosing the deepest minimum, two more within 0.15 eV of the lowest were also compared on the finer one.", "lab_check": "The barriers are unchecked, as we found no measured one for a metal's passage through a known opening. Against related measurements, mostly on supported sheets or bulk crystals, r²SCAN+rVV10 missed two of our marks. Taking a top under the free atom's energy plus 0.3 eV as passable, it gave 4 of 5 reported outcomes (3 of them inferred with DFT's help), but not the only one that was blocked, Au at bilayer silica. For K on graphene it gave a binding 46% (0.46 eV) stronger, and a height just over 7% lower, than those on graphite, against marks of 25% and 7%. It met our marks on 6 bond lengths in graphene's holes (1.2% off on average; 4 are EXAFS fits of N-doped carbon powders) and on adatoms' sites and magnetism (5 of 6 right, but not Co's site).", "known_errors": "The search can miss a lower path or minimum. A second one, with other random starts and twice the effort, moved 5 of 58 random cases' barriers by over 0.1 eV: one down by 0.4 eV (53%), and four up by 8 to 14%. Another learned potential led DFT to a barrier over 0.1 eV lower in 2 of 27 (by 4 to 5%), and to such a deeper minimum in 1 of 28 (by 7% of its binding). Cells about twice as large moved 10 barriers by 0.05 eV on average (1.5% of their mean, but 45% of the smallest), and their binding energies by up to 7%, though the cases that depend most on the k-mesh weren't among them. In 4 cases VASP, on the same structures, differed by up to 0.02 eV in the barrier (at most 8%) and up to 0.13 eV in the binding energy (29% of that one).", "definitions": "A minimum counts if the guest has pulled none of the sheet's atoms from its place and lies within 3.4 Å of the defect's axis, or else only where no other was found. A landing is the lowest such one that an atom dropped from that side relaxed into, which can lie within the sheet, or at which the proposed paths stopped at over 2.1 Å from the middle on that side, if the way from there has the same top. A barrier is the path's top over that landing, so it leaves out the energy to get away again afterwards. The binding energy is the free atom's and the empty sheet's, less that of the deepest minimum that counts, which needn't lie on the path. A height is over the sheet's middle plane, as that lies about the atom. The solid metal is tetragonal In.", "empty_sheet": {"cell": "Mo40S80", "unstrained_lattice_constant_A": 3.172, "faces_are_alike": true, "widest_straight_channel_radius_to_the_nuclei_A": 2.02, "cell_moment_muB": {"r²SCAN+rVV10": 0.0, "HSE06+rVV10": 0.0, "rev-vdW-DF2": 0.0, "RPBE": 0.0}, "highest_filled_and_lowest_empty_level_from_the_upper_vacuum_eV": {"r²SCAN+rVV10": [-5.43, -5.31], "HSE06+rVV10": [-5.77, -5.17]}, "about": "The cell holds two opposed boundaries, 10.5 Å apart, and its sides were relaxed before the guest came. The second has the other element's like bonds, and the levels can be its."}, "free_atom_moment_muB": {"r²SCAN+rVV10": 1.0, "HSE06+rVV10": 1.0, "rev-vdW-DF2": 1.0, "RPBE": 1.0}, "energies": {"barrier_from_above_eV": {"r²SCAN+rVV10": 2.06, "HSE06+rVV10": 1.99, "rev-vdW-DF2": 2.23, "RPBE": 2.43}, "binding_energy_eV": {"r²SCAN+rVV10": 2.54, "HSE06+rVV10": 2.76, "rev-vdW-DF2": 2.34, "RPBE": 1.76}, "top_over_the_free_atom_eV": {"r²SCAN+rVV10": -0.49, "HSE06+rVV10": -0.77, "rev-vdW-DF2": -0.11, "RPBE": 0.68}, "deepest_minimum_over_the_solid_metal_eV": {"r²SCAN+rVV10": 0.1}, "top_over_the_solid_metal_eV": {"r²SCAN+rVV10": 2.16}, "deepest_minimum_over_an_adatom_on_the_perfect_sheet_eV": {"r²SCAN+rVV10": -1.14, "HSE06+rVV10": -1.27, "rev-vdW-DF2": -1.07, "RPBE": -1.09}, "top_over_an_adatom_on_the_perfect_sheet_eV": {"r²SCAN+rVV10": 0.91, "HSE06+rVV10": 0.72, "rev-vdW-DF2": 1.16, "RPBE": 1.35}}, "agreement": {"barrier_from_above": "The 4 functionals span 0.44 eV (21% of r²SCAN+rVV10's value), and agree on the sign.", "binding_energy": "The 4 functionals span 1.00 eV (39% of r²SCAN+rVV10's value), and agree on the sign.", "top_over_the_free_atom": "The 4 functionals span 1.45 eV (296% of r²SCAN+rVV10's value), and differ in sign."}, "rates": {"about": "log₁₀ of the passages a second of an atom at the upper landing, by Arrhenius's law with an assumed, and not calculated, attempt frequency of 10¹³ per second. It leaves out getting away on the far side, and the atom's leaving by easier ways.", "at_100_C": {"r²SCAN+rVV10": -14.8, "HSE06+rVV10": -13.9, "rev-vdW-DF2": -17.1, "RPBE": -19.8, "spread_in_decades": 5.9}, "at_400_C": {"r²SCAN+rVV10": -2.4, "HSE06+rVV10": -1.9, "rev-vdW-DF2": -3.7, "RPBE": -5.2, "spread_in_decades": 3.3}}, "landing_from_above": {"height_A": 3.76, "nearest_neighbours_A": {"S": [2.87, 2.88, 2.91]}, "guest_hirshfeld_moment_muB": 0.01, "guest_bader_charge_e": 0.73, "largest_move_of_a_sheet_atom_A": 0.1, "cell_moment_muB": {"r²SCAN+rVV10": 3.0, "HSE06+rVV10": 3.0, "rev-vdW-DF2": 2.78, "RPBE": 2.94}, "about_the_moments": "On the finer k-mesh r²SCAN+rVV10 gives the cell 1.0 μB, so these moments, and the splitting of any levels, come partly from the coarser one.", "highest_filled_and_lowest_empty_level_from_the_upper_vacuum_eV": {"r²SCAN+rVV10": [-5.23, -5.16], "HSE06+rVV10": [-5.51, -5.13]}}, "top_of_the_path": {"height_A": 2.02, "nearest_neighbours_A": {"S": [2.4, 2.4, 2.56, 2.56], "Mo": [3.14]}, "guest_hirshfeld_moment_muB": 0.04, "guest_bader_charge_e": 1.16, "sheet_bonds_opened": ["S–S from 2.07 to 3.35 Å"], "largest_move_of_a_sheet_atom_A": 0.77, "cell_moment_muB": {"r²SCAN+rVV10": 3.0, "HSE06+rVV10": 3.0, "rev-vdW-DF2": 2.98, "RPBE": 3.0}, "about_the_moments": "On the finer k-mesh r²SCAN+rVV10 gives the cell 1.0 μB, so these moments, and the splitting of any levels, come partly from the coarser one.", "highest_filled_and_lowest_empty_level_from_the_upper_vacuum_eV": {"r²SCAN+rVV10": [-5.38, -5.31], "HSE06+rVV10": [-5.66, -5.27]}, "energy_of_bending_the_sheet_alone_eV": 2.5}, "path": {"about": "From above to below, in r²SCAN+rVV10, without the finer mesh. Energies count from the landing from above, and the images' include the smearing's entropy.", "steps": [{"minimum_eV": 0.0, "height_A": 3.76, "nearest_neighbours_A": {"S": [2.87, 2.88, 2.91]}}, {"hop": "climbed", "top_eV": 2.04, "images_height_A": [3.76, 3.85, 3.81, 3.63, 3.58, 3.33, 2.72, 2.02, 1.12], "images_eV": [0.0, 0.12, 0.16, 0.06, 0.1, 0.44, 1.37, 2.04, 1.82], "images_cell_moment_muB": [3.0, 3.0, 3.0, 3.0, 3.0, 3.0, 3.0, 3.0, 3.0], "its_dips_relaxed": [{"minimum_eV": 0.05, "height_A": 3.6, "nearest_neighbours_A": {"S": [2.89, 2.9, 3.11, 3.11]}}]}, {"minimum_eV": 1.82, "height_A": 1.12, "nearest_neighbours_A": {"S": [2.37, 2.37], "Mo": [2.77, 2.77, 2.79]}}, {"hop": "climbed", "top_eV": 1.89, "images_height_A": [1.12, 0.72, 0.0, -0.67, -1.12], "images_eV": [1.82, 1.78, 1.89, 1.79, 1.82], "images_cell_moment_muB": [3.0, 3.0, 3.0, 3.0, 3.0]}, {"minimum_eV": 1.82, "height_A": -1.12, "nearest_neighbours_A": {"S": [2.37, 2.37], "Mo": [2.77, 2.77, 2.79]}}, {"hop": "a copy of another by symmetry", "top_eV": 2.04, "images_height_A": [-1.12, -2.02, -2.72, -3.33, -3.58, -3.63, -3.81, -3.85, -3.76], "images_eV": [1.82, 2.04, 1.37, 0.44, 0.1, 0.06, 0.16, 0.12, 0.0], "images_cell_moment_muB": [3.0, 3.0, 3.0, 3.0, 3.0, 3.0, 3.0, 3.0, 3.0], "its_dips_relaxed": [{"minimum_eV": 0.05, "height_A": -3.6, "nearest_neighbours_A": {"S": [2.89, 2.9, 3.11, 3.11]}}]}, {"minimum_eV": 0.0, "height_A": -3.76, "nearest_neighbours_A": {"S": [2.87, 2.88, 2.91]}}], "crosses_this_far_from_the_axis_A": 0.7}, "structures": {"about": "Cartesian positions in Å, from r²SCAN+rVV10, of the guest and of 24 of the sheet's atoms about its way.", "cell": [[16.932, 0.0, 0.0], [0.0, 20.971, 0.0], [0.0, 0.0, 17.0]], "empty": ["Mo -0.55 2.23 0.00", "S -1.19 3.98 1.54", "S -1.19 3.98 -1.54", "S -1.87 1.04 1.67", "S -1.87 1.04 -1.67", "S 1.22 1.80 1.53", "S 1.22 1.80 -1.53", "Mo 2.41 3.28 0.00", "Mo -0.55 -2.23 0.00", "S 1.22 -1.80 1.53", "S 1.22 -1.80 -1.53", "S -1.87 -1.04 1.67", "S -1.87 -1.04 -1.67", "S -1.19 -3.98 1.54", "S -1.19 -3.98 -1.54", "S -4.79 0.00 1.56", "S -4.79 0.00 -1.56", "Mo 2.41 -3.28 0.00", "S -4.27 3.06 1.59", "Mo -3.67 1.41 0.00", "Mo 1.90 0.00 0.00", "S 3.68 0.00 1.56", "S 3.68 0.00 -1.56", "Mo -3.67 -1.41 0.00"], "landing_from_above": ["In -0.43 2.37 3.76", "Mo -0.58 2.31 0.00", "S -1.22 4.06 1.56", "S -1.21 4.04 -1.55", "S -1.84 1.02 1.59", "S -1.83 1.06 -1.64", "S 1.24 1.77 1.51", "S 1.22 1.76 -1.49", "Mo 2.41 3.30 0.00", "Mo -0.55 -2.30 0.01", "S 1.25 -1.81 1.52", "S 1.24 -1.80 -1.51", "S -1.81 -1.08 1.67", "S -1.81 -1.04 -1.63", "S -1.19 -4.03 1.56", "S -1.19 -4.02 -1.55", "S -4.75 0.00 1.58", "S -4.74 -0.01 -1.57", "Mo 2.43 -3.30 0.01", "S -4.29 3.07 1.59", "Mo -3.66 1.43 0.00", "Mo 1.99 -0.04 0.01", "S 3.73 -0.01 1.58", "S 3.72 -0.01 -1.58", "Mo -3.64 -1.41 0.01"], "top_of_the_path": ["In -0.31 0.00 2.30", "Mo -0.59 2.48 0.26", "S -1.18 4.34 1.63", "S -1.20 4.03 -1.46", "S -2.01 1.67 2.07", "S -1.79 1.07 -1.26", "S 1.32 1.90 1.76", "S 1.17 1.77 -1.27", "Mo 2.43 3.34 0.09", "Mo -0.59 -2.48 0.26", "S 1.32 -1.90 1.76", "S 1.18 -1.77 -1.27", "S -2.01 -1.67 2.07", "S -1.79 -1.07 -1.26", "S -1.18 -4.34 1.63", "S -1.20 -4.03 -1.46", "S -4.76 0.00 1.80", "S -4.66 0.00 -1.34", "Mo 2.43 -3.34 0.09", "S -4.36 3.22 1.69", "Mo -3.66 1.46 0.26", "Mo 2.02 0.00 0.20", "S 3.79 0.00 1.72", "S 3.67 0.00 -1.46", "Mo -3.66 -1.46 0.26"]}, "run_times": ["relaxation with r²SCAN+rVV10 in our DFT code (3 atoms): 6 s on 8 vCPUs (AMD EPYC).", "starting structures, relaxed by the learned potential PET-MAD-S 1.6 (120 atoms): 83 s on 4 vCPUs (AMD EPYC).", "relaxation with r²SCAN+rVV10 in our DFT code (120 atoms): 51 s on 16 vCPUs (AMD EPYC).", "r²SCAN+rVV10 relaxations in our DFT code, with searches for lower electronic states, 9 runs (120 to 121 atoms): 254 to 883 s each on 16 vCPUs (AMD EPYC, Intel Xeon).", "a search for resting places and paths, by the learned potential PET-MAD-S 1.6 (121 atoms): 1,033 s on 8 vCPUs (Intel Xeon).", "r²SCAN+rVV10 climbing elastic band in our DFT code, with a search for lower electronic states at its top, 2 runs (121 atoms): 1,740 to 2,701 s each on 16 vCPUs (AMD EPYC).", "single points in our DFT code, with searches for lower electronic states, by r²SCAN+rVV10, rev-vdW-DF2, RPBE, 6 runs (1 to 121 atoms): 237 to 3,112 s each on 16 vCPUs (AMD EPYC, AMD EPYC 9755, Intel Xeon 6975P-C).", "HSE06+rVV10 single point in our DFT code, started from r²SCAN+rVV10's, with searches for lower electronic states, 3 runs (120 to 121 atoms): 102 to 150 s each on one H200.", "single points in our DFT code, with searches for lower electronic states, by r²SCAN+rVV10 (120 atoms): 576 s on 16 vCPUs (AMD EPYC).", "HSE06+rVV10 single point in our DFT code, started from r²SCAN+rVV10's, with searches for lower electronic states (1 atoms): 30 s on one H100.", "r²SCAN+rVV10 relaxation of the solid metal in our DFT code (1 atoms): 17 s on 8 vCPUs (AMD EPYC)."]}